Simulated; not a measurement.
{"molecule": "SiMe3(NC4H8)", "what": "How trimethyl(pyrrolidino)silane ionises, takes up an electron and breaks into ions, in the gas", "formula": "C7H17NSi", "ligands": {"Me": "methyl", "NC4H8": "pyrrolidino"}, "about": "Each species is calculated as one molecule in vacuum, in its lowest form found. Molecules are chosen to fill series, and some have never been made.", "series": ["The ions of MMe3(NC4H8), in the gas", "The ions of SiMe3X, in the gas", "The ions of SiMeₙ(NC4H8), in the gas", "Ions by the loss of Me from MMe3(NC4H8), in the gas", "Ions by the loss of Me from SiMe3X, in the gas", "Ions by the loss of Me from SiMeₙ(NC4H8), in the gas", "Ions by the loss of NC4H8 from MMe3(NC4H8), in the gas", "Ions by the loss of X from SiMe3X, in the gas", "Ions by the loss of NC4H8 from SiMeₙ(NC4H8), in the gas"], "method": {"program": "PySCF 2.15.1, with density fitting. Our own code converges most of its orbitals, by direct minimisation, moves the atoms, and does some of its sums in a faster order.", "structures": "Relaxed in ωB97X-D3(BJ) and def2-TZVP (def2-SVP on C and H past 12 atoms), with core potentials beyond Kr, and with diffuse s and p functions for an anion. Differences of its forces gave the harmonic vibrations. Hirshfeld's charges and spins rest on spherical, spin-restricted Hartree–Fock atoms in their ground configurations, with fractional fillings.", "search": "A neutral's shapes, conformers and spins were searched with the learned potential OrbMol-v2, and then with DFT. Each ion was relaxed in its likely spins, first in def2-SVP, from the neutral's structure, from forms that the potential proposed and, with up to 8 atoms, from stretched and bent ones. It's the lowest form that any start reached, even if its bonds changed. Other isomers weren't searched for, and may lie lower.", "energies": "Differences of single points on those structures, with all electrons and scalar relativity (X2C), in x2c-TZVPPall with diffuse s, p and d functions (on H, x2c-TZVPall with a diffuse s). Each electronic state is the lowest found in ωB97X-D3(BJ), and the other methods start from it. Open shells are unrestricted, and so is a singlet where that was found to lower it. The main method is ωB97M-V, whose VV10 term is added after convergence, and B2GP-PLYP is a double hybrid. Each species has the spin that is lowest in ωB97M-V, unless all three other functionals put another lower. PBE0, and r²SCAN more so, tend to spread a hole or an extra electron too widely, which makes such ions too stable. An anion counts only if it holds its electron, in ωB97M-V and at its own structure, since the energy of one that doesn't depends on the basis.", "CCSD(T)": "On BHandHLYP's determinant of the same state, in x2c-QZVPPall with diffuse s to f functions (on H, x2c-TZVPPall with diffuse s and p). The empty orbitals are cut to the natural ones with fillings over about 10⁻⁴, and MP2 adds the rest. The valence is correlated, with the outer core of groups 1 to 12 and the filled d shell of groups 13 and 14. It isn't extrapolated to a complete basis.", "shared_terms": "Every method's value includes the same spin–orbit shift, from two-component X2C with Boettger's screening, in a split-valence basis, with 30% exact and 70% non-collinear Slater exchange, whose spin part is scaled where a transition metal's spin would otherwise change. In tests that scaling itself lowered a state by up to 0.14 eV (2% of an ionisation energy), and which states had it isn't recorded. The shift can also miss much of a degenerate level's lowering, which matters most in small radicals of heavy metals. Adiabatic values and thresholds are for 0 K, with the same unscaled zero-point energies. Vertical ones have none. An affinity is positive where the anion lies below the neutral.", "neutrals_whose_search_was_refined_in_PBE0-D3(BJ)_in_dft": ["SiMe3(NC4H8)", "SiMe2(NC4H8)", "CH3", "SiMe3", "NC4H8"]}, "checks_against_measurements": ["On 58 measured vertical ionisation energies of main-group molecules (all closed-shell, and mostly halides, hydrides and organics), ωB97M-V is off by a mean of 0.14 eV (1.3%), which passes the limit of 3% that was set beforehand, as do its trends. It had no case like this one, so this counts as unchecked.", "On 34 measured adiabatic ionisation energies of main-group molecules (mostly small hydrides, halides and alkyls, and none of Ga, In, Sn or Zn), ωB97M-V is off by a mean of 0.16 eV (1.6%), which passes the limit of 3% that was set beforehand, as do its trends. It had no case like this one, so this counts as unchecked.", "On 16 measured thresholds of dissociative ionisation (of halomethanes, three hydrides and three carbonyls), ωB97M-V is off by a mean of 0.25 eV (2.1%), which passes the limit of 3% that was set beforehand, as do its trends. It had no case like this one, so this counts as unchecked.", "Vertical affinities and the other thresholds have no check of their own."], "check_of_the_search": "120 of these molecules, of up to 25 atoms, were drawn at random and calculated again from other starts, with twice the search. Of 63 main-group ones, 59 kept their ionisation energies and adiabatic affinity within 0.05 eV (about 0.5% of an ionisation energy), and in 1 a value changed by over 0.2 eV or only one search found the ion. Of 57 with a transition metal, 54 kept their ionisation energies and adiabatic affinity within 0.05 eV (about 0.5% of an ionisation energy), and in none a value changed by over 0.2 eV or only one search found the ion.", "check_in_a_second_code": "Psi4 1.11 repeated ωB97M-V's single points for 56 small molecules drawn at random, from its own first guess and with no search for the electronic state. Of 99 adiabatic ionisation energies and affinities, 88 agree within 0.02 eV (about 0.2% of an ionisation energy, or 1% of an affinity), and 9 differ by over 0.1 eV. In 8 of those Psi4's total energies are the higher, as they would be if it stopped in a higher state. The median difference is 0.3 meV. ", "ionisation": {"vertical_ionisation_energy": {"eV": {"ωB97M-V": 7.97, "PBE0-D3(BJ)": 7.75, "r²SCAN-D4": 7.64, "B2GP-PLYP-D3(BJ)": 7.97, "CCSD(T)": 8.07}, "agreement": "They agree on its sign, and span 0.43 eV (5% of ωB97M-V's).", "of_which_eV": {"spin–orbit": 0.0}}, "adiabatic_ionisation_energy": {"eV": {"ωB97M-V": 7.26, "PBE0-D3(BJ)": 7.07, "r²SCAN-D4": 6.97, "B2GP-PLYP-D3(BJ)": 7.26, "CCSD(T)": 7.38}, "agreement": "They agree on its sign, and span 0.41 eV (6% of ωB97M-V's).", "of_which_eV": {"zero-point": -0.02, "spin–orbit": 0.0}}, "the_ion's_relaxation_from_the_neutral's_structure_in_ωB97M-V_eV": -0.7, "the_orbital_that_is_emptied_in_ωB97M-V": {"percent_on": {"N 2p": 68, "H 1s": 15, "C 2p": 12}, "rms_radius_Å": 1.6, "without_that_electron_it_is_a": "doublet"}}, "attachment": {"notes": ["At the neutral's structure, SiMe3(NC4H8)⁻ isn't bound in these calculations, so no vertical affinity is given.", "No form of SiMe3(NC4H8)⁻ was found that holds its electron and lies less than 1 eV above SiMe3(NC4H8), in ωB97X-D3(BJ) and without zero-point energy."]}, "breaking": {"a_threshold_is": "The least energy that an electron has to bring, for two parts at rest in their lowest forms. An ion can appear later than that, since no barrier or rate of breaking is calculated, and attachment happens only at the molecule's resonances, which aren't calculated either. A negative threshold means that the step gives out energy. To break a bond into neutrals or an ion pair, an electron usually has to excite the molecule first, which can take several eV more than the energy given. Only the breaks that are listed were calculated, and another, such as one within a ligand or the loss of H2 or HX, may need less.", "breaks": [{"parts": [{"species": "SiMe2(NC4H8)", "name": "dimethyl(pyrrolidino)silicon", "spins": {"SiMe2(NC4H8)": "doublet", "SiMe2(NC4H8)⁺": "singlet", "SiMe2(NC4H8)⁻": "singlet"}, "in_ωB97M-V_eV": {"adiabatic ionisation energy": 5.17, "adiabatic electron affinity": 0.92}}, {"species": "CH3", "name": "methyl radical", "spins": {"CH3": "doublet", "CH3⁺": "singlet", "CH3⁻": "singlet"}, "in_ωB97M-V_eV": {"adiabatic ionisation energy": 9.74, "adiabatic electron affinity": 0.05}}], "thresholds": [{"bond dissociation energy at 0 K": "SiMe3(NC4H8) → SiMe2(NC4H8) + CH3", "eV": {"ωB97M-V": 3.95, "PBE0-D3(BJ)": 3.71, "r²SCAN-D4": 3.53, "B2GP-PLYP-D3(BJ)": 3.78, "CCSD(T)": 3.87}, "agreement": "They agree on its sign, and span 0.42 eV (11% of ωB97M-V's).", "of_which_eV": {"zero-point": -0.2, "spin–orbit": 0.0}}, {"dissociative ionisation": "e⁻ + SiMe3(NC4H8) → SiMe2(NC4H8)⁺ + CH3 + 2 e⁻", "eV": {"ωB97M-V": 9.12, "PBE0-D3(BJ)": 9.05, "r²SCAN-D4": 8.91, "B2GP-PLYP-D3(BJ)": 9.0, "CCSD(T)": 9.17}, "agreement": "They agree on its sign, and span 0.26 eV (3% of ωB97M-V's).", "of_which_eV": {"zero-point": -0.17, "spin–orbit": 0.0}, "dissociation_energy_of_SiMe3(NC4H8)⁺_into_these_in_ωB97M-V_eV": 1.86}, {"dissociative ionisation": "e⁻ + SiMe3(NC4H8) → SiMe2(NC4H8) + CH3⁺ + 2 e⁻", "eV": {"ωB97M-V": 13.69, "PBE0-D3(BJ)": 13.7, "r²SCAN-D4": 13.69, "B2GP-PLYP-D3(BJ)": 13.55, "CCSD(T)": 13.68}, "agreement": "They agree on its sign, and span 0.15 eV (1% of ωB97M-V's).", "of_which_eV": {"zero-point": -0.16, "spin–orbit": 0.0}, "dissociation_energy_of_SiMe3(NC4H8)⁺_into_these_in_ωB97M-V_eV": 6.43}, {"dissociative attachment": "e⁻ + SiMe3(NC4H8) → SiMe2(NC4H8)⁻ + CH3", "eV": {"ωB97M-V": 3.03, "PBE0-D3(BJ)": 3.0, "r²SCAN-D4": 2.86, "B2GP-PLYP-D3(BJ)": 3.01, "CCSD(T)": 2.95}, "agreement": "They agree on its sign, and span 0.17 eV (6% of ωB97M-V's).", "of_which_eV": {"zero-point": -0.29, "spin–orbit": 0.0}}, {"dissociative attachment": "e⁻ + SiMe3(NC4H8) → SiMe2(NC4H8) + CH3⁻", "eV": {"ωB97M-V": 3.9, "PBE0-D3(BJ)": 3.78, "r²SCAN-D4": 3.66, "B2GP-PLYP-D3(BJ)": 3.82, "CCSD(T)": 3.81}, "agreement": "They agree on its sign, and span 0.24 eV (6% of ωB97M-V's).", "of_which_eV": {"zero-point": -0.23, "spin–orbit": 0.0}}, {"ion pair": "e⁻ + SiMe3(NC4H8) → SiMe2(NC4H8)⁺ + CH3⁻ + e⁻", "eV": {"ωB97M-V": 9.07, "PBE0-D3(BJ)": 9.12, "r²SCAN-D4": 9.04, "B2GP-PLYP-D3(BJ)": 9.05, "CCSD(T)": 9.11}, "agreement": "They agree on its sign, and span 0.08 eV (1% of ωB97M-V's).", "of_which_eV": {"zero-point": -0.2, "spin–orbit": 0.0}}]}, {"parts": [{"species": "SiMe3", "name": "trimethylsilyl radical", "spins": {"SiMe3": "doublet", "SiMe3⁺": "singlet", "SiMe3⁻": "singlet"}, "in_ωB97M-V_eV": {"adiabatic ionisation energy": 6.05, "adiabatic electron affinity": 0.92}}, {"species": "NC4H8", "name": "the neutral radical of the pyrrolidino ligand", "spins": {"NC4H8": "doublet", "NC4H8⁺": "singlet", "NC4H8⁻": "singlet"}, "in_ωB97M-V_eV": {"adiabatic ionisation energy, to NC4H8⁺ (rearranged)": 5.19, "adiabatic electron affinity": 0.5}, "notes": ["NC4H8⁺ has 1 stretched or broken C–H bond (2.02 Å) and 1 new N–H contact at a bonding distance (1.02 Å).", "In the search's def2-SVP, the lowest form with the neutral's bonds is a singlet 3.5 eV higher, which may not be a minimum."]}], "thresholds": [{"bond dissociation energy at 0 K": "SiMe3(NC4H8) → SiMe3 + NC4H8", "eV": {"ωB97M-V": 4.12, "PBE0-D3(BJ)": 3.81, "r²SCAN-D4": 3.67, "B2GP-PLYP-D3(BJ)": 4.05, "CCSD(T)": 4.11}, "agreement": "They agree on its sign, and span 0.45 eV (11% of ωB97M-V's).", "of_which_eV": {"zero-point": -0.15, "spin–orbit": 0.0}}, {"dissociative ionisation": "e⁻ + SiMe3(NC4H8) → SiMe3⁺ + NC4H8 + 2 e⁻", "eV": {"ωB97M-V": 10.17, "PBE0-D3(BJ)": 10.05, "r²SCAN-D4": 9.96, "B2GP-PLYP-D3(BJ)": 10.21, "CCSD(T)": 10.37}, "agreement": "They agree on its sign, and span 0.41 eV (4% of ωB97M-V's).", "of_which_eV": {"zero-point": -0.17, "spin–orbit": 0.0}, "dissociation_energy_of_SiMe3(NC4H8)⁺_into_these_in_ωB97M-V_eV": 2.91}, {"dissociative ionisation": "e⁻ + SiMe3(NC4H8) → SiMe3 + NC4H8⁺ (rearranged) + 2 e⁻", "eV": {"ωB97M-V": 9.31, "PBE0-D3(BJ)": 9.1, "r²SCAN-D4": 9.06, "B2GP-PLYP-D3(BJ)": 9.23, "CCSD(T)": 9.33}, "agreement": "They agree on its sign, and span 0.27 eV (3% of ωB97M-V's).", "of_which_eV": {"zero-point": -0.04, "spin–orbit": 0.0}, "dissociation_energy_of_SiMe3(NC4H8)⁺_into_these_in_ωB97M-V_eV": 2.05}, {"dissociative attachment": "e⁻ + SiMe3(NC4H8) → SiMe3⁻ + NC4H8", "eV": {"ωB97M-V": 3.2, "PBE0-D3(BJ)": 3.09, "r²SCAN-D4": 2.98, "B2GP-PLYP-D3(BJ)": 3.27, "CCSD(T)": 3.2}, "agreement": "They agree on its sign, and span 0.29 eV (9% of ωB97M-V's).", "of_which_eV": {"zero-point": -0.21, "spin–orbit": 0.0}}, {"dissociative attachment": "e⁻ + SiMe3(NC4H8) → SiMe3 + NC4H8⁻", "eV": {"ωB97M-V": 3.62, "PBE0-D3(BJ)": 3.39, "r²SCAN-D4": 3.22, "B2GP-PLYP-D3(BJ)": 3.51, "CCSD(T)": 3.5}, "agreement": "They agree on its sign, and span 0.40 eV (11% of ωB97M-V's).", "of_which_eV": {"zero-point": -0.22, "spin–orbit": 0.0}}, {"ion pair": "e⁻ + SiMe3(NC4H8) → SiMe3⁻ + NC4H8⁺ (rearranged) + e⁻", "eV": {"ωB97M-V": 8.39, "PBE0-D3(BJ)": 8.39, "r²SCAN-D4": 8.38, "B2GP-PLYP-D3(BJ)": 8.45, "CCSD(T)": 8.42}, "agreement": "They agree on its sign, and span 0.07 eV (1% of ωB97M-V's).", "of_which_eV": {"zero-point": -0.1, "spin–orbit": 0.0}}]}], "notes": ["In ωB97M-V the lowest dissociative ionisation here is e⁻ + SiMe3(NC4H8) → SiMe2(NC4H8)⁺ + CH3 + 2 e⁻, at 9.12 eV. It's the lowest in the other methods too.", "In ωB97M-V the lowest dissociative attachment here is e⁻ + SiMe3(NC4H8) → SiMe2(NC4H8)⁻ + CH3, at 3.03 eV. It's the lowest in the other methods too."]}, "structures": [{"species": "SiMe3(NC4H8)", "spin": "singlet", "in_ωB97X-D3(BJ)": {"parts": [{"part": "Si", "count": 1, "Hirshfeld_charge_e": 0.41}, {"part": "Me", "count": 3, "distances_Å": {"Si–C": 1.87}, "Hirshfeld_charge_e": -0.09}, {"part": "NC4H8", "count": 1, "distances_Å": {"Si–N": 1.732}, "Hirshfeld_charge_e": -0.12}], "angles_degrees": {"C–Si–C": [109, 111], "C–Si–N": [108, 112]}, "zero_point_energy_eV": 6.312, "atoms_Å": "Si 0.000 0.000 0.000; C 0.941 0.978 -1.286; H 0.312 1.221 -2.157; H 1.801 0.394 -1.654; H 1.325 1.921 -0.867; C 1.128 -0.503 1.404; H 1.520 0.379 1.935; H 0.610 -1.141 2.137; H 1.985 -1.076 1.016; C -0.693 -1.549 -0.804; H -1.262 -2.153 -0.080; H 0.113 -2.183 -1.209; H -1.370 -1.297 -1.636; C -2.875 1.883 2.120; C -2.971 2.627 0.766; C -2.167 1.752 -0.214; N -1.250 1.012 0.643; C -2.033 0.631 1.812; H -2.365 2.508 2.867; H -3.862 1.619 2.530; H -2.517 3.626 0.843; H -4.010 2.765 0.430; H -1.619 2.343 -0.963; H -2.855 1.073 -0.763; H -2.702 -0.230 1.596; H -1.379 0.340 2.648"}}, {"species": "SiMe3(NC4H8)⁺", "spin": "doublet", "⟨S²⟩_in_ωB97M-V": 0.75, "starts_relaxed": {"by the learned potential": 24, "by DFT": 2}, "in_ωB97X-D3(BJ)": {"parts": [{"part": "Si", "count": 1, "Hirshfeld_charge_e": 0.46, "Hirshfeld_spin": 0.03}, {"part": "Me", "count": 3, "distances_Å": {"Si–C": 1.85}, "Hirshfeld_charge_e": -0.01, "Hirshfeld_spin": 0.01}, {"part": "NC4H8", "count": 1, "distances_Å": {"Si–N": 1.854}, "Hirshfeld_charge_e": 0.56, "Hirshfeld_spin": 0.93}], "angles_degrees": {"C–Si–C": [114, 115], "C–Si–N": [102, 104, 105]}, "zero_point_energy_eV": 6.293, "atoms_Å": "Si 0.000 0.000 0.000; C 0.470 1.449 -1.049; H -0.330 1.744 -1.745; H 1.347 1.174 -1.658; H 0.754 2.322 -0.442; C 1.271 -0.485 1.251; H 1.585 0.364 1.878; H 0.930 -1.304 1.903; H 2.167 -0.845 0.719; C -0.717 -1.425 -0.943; H -1.087 -2.218 -0.275; H 0.076 -1.865 -1.571; H -1.534 -1.116 -1.612; C -2.955 1.102 2.751; C -3.675 1.303 1.413; C -2.515 1.418 0.423; N -1.453 0.600 0.983; C -1.749 0.245 2.359; H -2.611 2.065 3.159; H -3.577 0.616 3.514; H -4.324 2.189 1.394; H -4.294 0.426 1.164; H -2.116 2.452 0.370; H -2.723 1.109 -0.614; H -1.989 -0.839 2.357; H -0.846 0.360 2.978"}}], "run_times": ["ωB97X-D3(BJ) relaxations of a neutral species, with its vibrations, and its single points in four functionals and with spin–orbit coupling, and its ions at that structure, its Hartree–Fock orbitals and its dipole in small fields, in PySCF, 2 runs (22 to 26 atoms): 1,239 to 1,255 s each on 8 vCPUs (AMD EPYC).", "CCSD(T) in a quadruple-zeta basis, in PySCF, 9 runs (22 to 26 atoms): 618 to 13,938 s each on 32 vCPUs (AMD EPYC).", "search over the ions' shapes, conformers and spins, with the learned potential OrbMol-v2, 5 runs (4 to 26 atoms): 24 to 148 s each on 4 vCPUs (AMD EPYC).", "ωB97X-D3(BJ) relaxations of a cation, with its vibrations, and its single points in four functionals and with spin–orbit coupling, in PySCF, 2 runs (22 to 26 atoms): 868 to 1,052 s each on 8 vCPUs (AMD EPYC).", "ωB97X-D3(BJ) relaxations of an anion, in PySCF (26 atoms): 989 s on 8 vCPUs (Intel Xeon).", "ωB97X-D3(BJ) relaxations of an anion, with its vibrations, and its single points in four functionals and with spin–orbit coupling, in PySCF (22 atoms): 718 s on 8 vCPUs (AMD EPYC).", "ωB97X-D3(BJ) relaxations of a neutral species, with its vibrations, and its single points in four functionals and with spin–orbit coupling, and its ions at that structure, its Hartree–Fock orbitals and its dipole in small fields, in PySCF, 3 runs (4 to 13 atoms): 35 to 532 s each on 4 vCPUs (AMD EPYC).", "CCSD(T) in a quadruple-zeta basis, in PySCF, 3 runs (4 atoms): 9 to 14 s each on 4 vCPUs (AMD EPYC).", "ωB97X-D3(BJ) relaxations of a cation, with its vibrations, and its single points in four functionals and with spin–orbit coupling, in PySCF, 3 runs (4 to 13 atoms): 17 to 335 s each on 4 vCPUs (AMD EPYC).", "ωB97X-D3(BJ) relaxations of an anion, with its vibrations, and its single points in four functionals and with spin–orbit coupling, in PySCF, 3 runs (4 to 13 atoms): 29 to 395 s each on 4 vCPUs (AMD EPYC).", "CCSD(T) in a quadruple-zeta basis, in PySCF, 9 runs (13 atoms): 74 to 626 s each on 8 vCPUs (AMD EPYC)."]}